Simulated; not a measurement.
{"formula": "SrGaBi2", "space_group": "P4/nmm", "property": "plasma frequency and Fermi velocity", "method": {"name": "r²SCAN+rVV10", "program": "The DFT code and BoltzTraP2 26.3.1", "known_error": "In our tests on 28 metals, its plasma frequencies missed the measured ones by 13% in the median and were mostly too high, most of all in the magnets Fe and FeSn, at 1.7 and 2.6 times the measured."}, "notes": ["BoltzTraP2 interpolated the bands from 3780 irreducible k-points. The sums over the Fermi surface are at 300 K, without spin–orbit coupling. The plasma frequency is Drude's, unscreened. All electrons are taken to have one mean free path λ, which isn't calculated. Correlations that make electrons heavier are left out."], "structure": {"origin_choice": 2, "cell": {"a": 4.803, "c": 10.501}, "sites": [["Sr", "2c", 0.25, 0.25, 0.2576], ["Ga", "2a", 0.75, 0.25, 0], ["Bi", "2b", 0.75, 0.25, 0.5], ["Bi", "2c", 0.25, 0.25, 0.8453]], "relaxed_in": "r²SCAN+rVV10", "starting_structure": "a calculated one from the Alexandria database"}, "values": {"plasma_frequency_eV": 5.44, "rms_fermi_velocity_1e5_m_per_s": 11.0, "resistivity_times_mean_free_path_1e-16_ohm_m2": 19.5, "lowest_plasma_frequency_eV": 0.57, "highest_plasma_frequency_eV": 6.65, "resistivity_times_mean_free_path_along_best_axis_1e-16_ohm_m2": 13.0, "resistivity_times_mean_free_path_along_worst_axis_1e-16_ohm_m2": null}, "ground_state": {"method": "r²SCAN+rVV10", "program": "dft", "energy_above_hull_meV_per_atom": 90, "magnetic_order": "none"}, "notes_on_the_results": {"notes": ["The plasma frequency is 6.65 eV in the ab plane and 0.57 along c, with a root mean square of 5.44. On their own k-mesh, these sums have 0.28 states per eV and atom at the Fermi level.", "The resistivity times λ is 13.0 × 10⁻¹⁶ Ω m² in the ab plane and 1300 along c, with a harmonic mean of 19.5. A product of over 999 isn't given as a value, since it is only rough, and the k-mesh's noise can make it far too low."]}, "run_times": {"this_property": ["r²SCAN+rVV10 single point with band energies (8 atoms, 192 k-points, bands at 40 k-points): 8 s on 4 vCPUs (AMD EPYC).", "r²SCAN+rVV10 single point with band energies, 11 runs (8 atoms, 192 k-points): from 17 s (bands at 228 k-points) to 50 s (bands at 1,890 k-points) on 16 vCPUs, summing to 5.2 min.", "BoltzTraP2, band interpolation and Boltzmann transport, 5 runs (8 atoms, 5 bands): from 4 s (40 irreducible k-points) to 23 s (1,365 irreducible k-points) on 4 vCPUs (AMD EPYC), summing to 45 s.", "BoltzTraP2, band interpolation and Boltzmann transport (8 atoms, 5 bands, 3,780 irreducible k-points): 66 s on 32 vCPUs (AMD EPYC).", "Together these used 2.0 vCPU-hours."]}}